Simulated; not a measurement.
{"formula": "TaTeS", "space_group": "P2_1/m", "property": "relaxed structure and formation energy", "method": {"name": "r²SCAN+rVV10", "program": "dft", "known_error": "On layered crystals in our tests, it missed measured formation enthalpies by 0.08 eV per atom and volumes by 1.9% on average. Its competing phases and elements may have used any of our builds. Put on one zero, their energies agreed within 0.13 meV per atom in nine of ten, but about one magnetic run in fifty ended in another state."}, "notes": ["A learned potential took the relaxation's first steps, and DFT finished it. No distortion of lower symmetry was looked for, except any that an order of spins or orbitals brings, so the crystal may be unstable against one.", "The values with spin–orbit coupling rest on a further run, with no atom moved. All the others leave it out.", "The hull is built from a list of measured and predicted phases of these elements, in the same method. Most of those were relaxed by a learned potential and then loosely by DFT, which in a few left the potential's cell as it was.", "In our tests the cohesive energies of 22 transition metals missed by 0.4 eV per atom on average, and a compound carries its elements' errors in proportion.", "The states at the Fermi level are averaged over about 0.1 eV.", "The formation energy is relative to bcc Ta, trigonal Te and orthorhombic S₈."], "structure": {"cell": {"a": 6.118, "b": 3.551, "c": 7.243, "beta": 111.14}, "sites": [["Ta", "2e", 0.2183, 0.25, 0.4975], ["Te", "2e", 0.4679, 0.25, 0.2321], ["S", "2e", 1.0012, 0.25, 0.7209]], "relaxed_in": "r²SCAN+rVV10", "before_relaxation": {"source": "a calculated one from the Alexandria database", "space_group": "P2_1/m", "cell": {"a": 6.132, "b": 3.563, "c": 7.756, "beta": 110.18}, "sites": [["Ta", "2e", 0.2175, 0.25, 0.4975], ["Te", "2e", 0.4726, 0.25, 0.2478], ["S", "2e", 0.9959, 0.25, 0.7072]]}}, "values": {"formation_energy_eV_per_atom": -0.772, "energy_above_hull_meV_per_atom": 81, "cohesive_energy_eV_per_atom": 5.41, "band_gap_eV": 0.0, "states_at_fermi_level_per_eV_per_atom": 0.47, "unenhanced_sommerfeld_coefficient_mJ_per_K2_per_mol_of_atoms": 1.12, "density_g_per_cm3": 7.71, "volume_Å3_per_atom": 24.46, "magnetic_order": "none", "formation_energy_with_spin_orbit_eV_per_atom": -0.768, "band_gap_with_spin_orbit_eV": 0.0, "states_at_fermi_level_with_spin_orbit_per_eV_per_atom": 0.49, "dimensions_of_bonding": 2, "is_polar": false, "nearest_neighbours_Å": {"Ta–S": 2.43, "Ta–Te": 2.82}, "neighbours": {"Ta": "3 S (2 at 2.43 and 1 at 2.44 Å), 3 Te (2 at 2.82 and 1 at 2.85 Å) and 2 Ta at 3.22 Å [TaS₃Te₃ octahedron, angles 78 to 97°]", "Te": "3 Ta (2 at 2.82 and 1 at 2.85 Å)", "S": "3 Ta (2 at 2.43 and 1 at 2.44 Å)"}, "lowest_mixture_of_other_formulas": [{"formula": "Ta3S5", "space_group": "P1", "share_of_atoms": 0.533, "formation_energy_eV_per_atom": -1.266, "structure_is_by_analogy": true}, {"formula": "TaTe2", "space_group": "C2/m", "share_of_atoms": 0.3, "formation_energy_eV_per_atom": -0.428, "structure_is_from": "the Materials Project"}, {"formula": "TaTe4", "space_group": "P4/ncc", "share_of_atoms": 0.167, "formation_energy_eV_per_atom": -0.297, "structure_is_from": "the Materials Project"}], "energy_above_that_mixture_meV_per_atom": 81}, "notes_on_the_results": {"notes": ["Through its 3 Te and 3 S, Ta shares edges with 6 Ta.", "The strongest bonds, judged by their lengths, form layers, and the shortest contact between those is Te–S at 3.77 Å.", "Another structure of this formula, one from Alexandria in space group P2_1/m too but with its atoms arranged differently, lies 22 meV per atom below the crystal. That structure has a formation energy of −0.794 eV per atom and 23.5 Å³ per atom, and is listed with 6 atoms in its primitive cell. On its own mesh of k-points, that structure's gap is zero in r²SCAN+rVV10.", "No lower state came from starting with parallel or opposed spins."]}, "run_times": {"relaxation_and_ground_state": ["The learned potential PET-MAD, first guess at the structure, which DFT may not use (6 atoms): 17 s on 4 vCPUs (AMD EPYC).", "r²SCAN+rVV10 single point, 5 runs (6 atoms): from 5 s to 10 s (both of those: 240 k-points, light settings) on 4 vCPUs, summing to 41 s.", "r²SCAN+rVV10 single point, 8 runs (spin-polarised, light settings): from 6 s (6 atoms, 240 k-points) to 10 s (12 atoms, 120 k-points) on 16 vCPUs, summing to 59 s.", "r²SCAN+rVV10 relaxation, 4 runs (6 atoms): from 6 s (270 k-points, 2 steps) to 23 s (588 k-points, 8 steps) on 16 vCPUs (AMD EPYC), summing to 71 s.", "r²SCAN+rVV10 single point with band energies (6 atoms, 280 k-points, bands at 420 k-points): 6 s on 16 vCPUs (AMD EPYC).", "r²SCAN+rVV10 single point with density of states (6 atoms, 128 k-points, 1,024-point k-mesh for the density of states): 9 s on 16 vCPUs (AMD EPYC).", "r²SCAN+rVV10+SOC single point with density of states (6 atoms, 128 k-points, 1,024-point k-mesh for the density of states): 14 s on 16 vCPUs (AMD EPYC).", "Together these used 46 vCPU-minutes."]}}